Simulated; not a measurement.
{"formula": "CaAsP", "space_group": "Pm", "property": "relaxed structure and formation energy", "method": {"name": "r²SCAN", "program": "dft", "known_error": "On compounds other than oxides and halides in our tests, it missed measured formation enthalpies by 0.06 eV per atom and volumes by 1.6% on average. Its competing phases and elements may have used any of our builds. Put on one zero, their energies agreed within 0.13 meV per atom in nine of ten, but about one magnetic run in fifty ended in another state."}, "notes": ["A learned potential took the relaxation's first steps, and DFT finished it. No distortion of lower symmetry was looked for, except any that an order of spins or orbitals brings, so the crystal may be unstable against one.", "The hull is built from a list of measured and predicted phases of these elements, in the same method. Most of those were relaxed by a learned potential and then loosely by DFT, which in a few left the potential's cell as it was.", "A label such as Ca1 counts that element's sites, in the structure's order.", "The formation energy is relative to fcc Ca, black As (not its usual form) and black P (measured enthalpies usually start from red P or else from white P, which lies higher).", "Our list of phases has no other structure of this formula, so none was compared."], "caution": "Some of these results are doubtful; see the notes after them.", "values": {"formation_energy_eV_per_atom": -0.837, "energy_above_hull_meV_per_atom": 83, "cohesive_energy_eV_per_atom": 3.62, "band_gap_eV": 0.0, "states_at_fermi_level_per_eV_per_atom": 0.011, "unenhanced_sommerfeld_coefficient_mJ_per_K2_per_mol_of_atoms": 0.03, "density_g_per_cm3": 3.71, "volume_Å3_per_atom": 21.76, "magnetic_order": "none", "dimensions_of_bonding": 3, "is_polar": true, "nearest_neighbours_Å": {"As–P": 2.38, "Ca–P": 2.99, "Ca–As": 3.0}, "neighbours": {"Ca1": "3 As (1 at 3.00, 1 at 3.09 and 1 at 3.14 Å) and 6 P (2 at 3.00, 2 at 3.06 and 2 at 3.09 Å) [1 more As at 3.70 Å]", "Ca2": "3 P (1 at 2.99, 1 at 3.04 and 1 at 3.20 Å) and 6 As (2 at 3.02, 2 at 3.07 and 2 at 3.10 Å) [1 more P at 3.76 Å]", "As1": "2 P at 2.38 Å (99° apart) and 4 Ca (1 at 3.00, 2 at 3.07 and 1 at 3.09 Å)", "As2": "2 P at 2.41 Å (97° apart) and 5 Ca (2 at 3.02, 2 at 3.10 and 1 at 3.14 Å)", "P1": "2 As at 2.41 Å (97° apart) and 5 Ca (2 at 3.00, 2 at 3.06 and 1 at 3.20 Å)", "P2": "2 As at 2.38 Å (99° apart) and 4 Ca (1 at 2.99, 1 at 3.04 and 2 at 3.09 Å)"}, "shortest_distances_of_other_pairs_Å": {"Ca–Ca": 3.62}, "lowest_mixture_of_other_formulas": [{"formula": "Ca5P8", "space_group": "C2/m", "share_of_atoms": 0.542, "formation_energy_eV_per_atom": -1.081, "structure_is_from": "the Materials Project"}, {"formula": "CaAs3", "space_group": "P-1", "share_of_atoms": 0.417, "formation_energy_eV_per_atom": -0.675, "structure_is_from": "the Materials Project"}, {"formula": "CaAs", "space_group": "P-62m", "share_of_atoms": 0.042, "formation_energy_eV_per_atom": -1.288, "structure_is_from": "the Materials Project"}], "energy_above_that_mixture_meV_per_atom": 83}, "structure": {"cell": {"a": 4.365, "b": 3.616, "c": 8.351, "beta": 97.73}, "sites": [["Ca", "1a", 0, 0, 0], ["Ca", "1b", 0.2301, 0.5, 0.4541], ["As", "1a", 0.4483, 0, 0.7438], ["As", "1a", 0.6808, 0, 0.3155], ["P", "1b", 0.5426, 0.5, 0.1294], ["P", "1b", 0.7865, 0.5, 0.7059]], "relaxed_in": "r²SCAN", "before_relaxation": {"source": "a calculated one from the Alexandria database", "space_group": "Pm", "cell": {"a": 4.373, "b": 3.658, "c": 8.317, "beta": 98.16}, "sites": [["Ca", "1a", 0, 0, 0], ["Ca", "1b", 0.2219, 0.5, 0.4468], ["As", "1a", 0.4439, 0, 0.741], ["As", "1a", 0.674, 0, 0.3137], ["P", "1b", 0.5403, 0.5, 0.1229], ["P", "1b", 0.7829, 0.5, 0.7003]]}}, "notes_on_the_results": {"notes": ["The states at the Fermi level are averaged over about 0.1 eV. The mesh of k-points doesn't resolve so few, so they and the Sommerfeld coefficient are only rough.", "Through its 6 P, Ca1 shares faces with 2 Ca, edges with 2 Ca, and corners with 12 Ca (Ca–P–Ca 84 to 139°). Through its 3 P, Ca2 shares corners with 10 Ca (Ca–P–Ca 84 to 133°). That count leaves out As.", "No moments survive from a start with parallel spins.", "Any gap is under 0.05 eV, as the valence and conduction bands touch or nearly do.", "Its bands, in r²SCAN, touch or overlap only slightly, and that functional can close a real gap."]}, "run_times": {"relaxation_and_ground_state": ["The learned potential PET-MAD, first guess at the structure, which DFT may not use (6 atoms): 11 s on 4 vCPUs (AMD EPYC).", "r²SCAN single point, 4 runs (6 atoms): from 6 s (105 k-points, light settings) to 17 s (320 k-points) on 4 vCPUs (AMD EPYC), summing to 44 s.", "r²SCAN relaxation (6 atoms, 320 k-points, 6 steps): 14 s on 16 vCPUs (AMD EPYC).", "r²SCAN single point with band energies, 2 runs (6 atoms, 180 k-points): 8 s (bands at 272 k-points) and 23 s (bands at 1,598 k-points) on 16 vCPUs (AMD EPYC).", "r²SCAN single point with band energies, 2 runs (6 atoms, 180 k-points): 13 s (bands at 23 k-points) and 16 s (bands at 33 k-points) on 4 vCPUs (AMD EPYC).", "Together these used 18 vCPU-minutes."]}}